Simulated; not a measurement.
{"formula": "TiAu2", "space_group": "I4/mmm", "property": "relaxed structure and ground state", "method": {"name": "LAK", "program": "VASP 6.6.1", "in_general": "The crystal is relaxed with density functional theory in VASP, a plane-wave PAW code, using LAK, a meta-GGA functional, with spin. DFT starts from a learned potential's guess (PET-MAD or PET-OMat) where that lies near the starting structure, and from the starting structure too where the guess goes far. A few collinear magnetic orders are tried wherever a moment survives, and the relaxation keeps the starting symmetry unless such an order lowers it. All this is at 0 K, for perfectly ordered crystals, without zero-point energy, spin–orbit coupling, a Hubbard U or long-range dispersion forces. VASP gives the energies, forces and stresses, and our own optimiser moves the atoms and the cell, with the stress corrected for the finite cutoff."}, "structure": {"cell": {"a": 3.484, "c": 8.81}, "sites": [["Ti", "2a", 0, 0, 0], ["Au", "4e", 0, 0, 0.3375]], "relaxed_in": "LAK", "starting_structure": "a calculated one from the Materials Project", "before_relaxation": {"space_group": "I4/mmm", "cell": {"a": 3.437, "c": 8.579}, "sites": [["Ti", "2a", 0, 0, 0], ["Au", "4e", 0, 0, 0.3356]]}}, "values": {"volume_Å3_per_atom": 17.82, "density_g_per_cm3": 13.72, "formation_energy_eV_per_atom": -0.359, "band_gap_eV": 0.0, "magnetic_order": "antiferromagnetic", "net_spin_moment_μB_per_formula_unit": 0.0, "largest_atomic_spin_moment_μB": 0.78}, "notes_on_the_results": {"notes": ["Relaxed TiAu₂: space group I4/mmm, 3 atoms in the primitive cell, 17.82 Å³ per atom, 13.72 g/cm³", "Neighbours: Ti has 10 Au (8 at 2.85 and 2 at 2.97 Å) and 4 Ti at 3.48 Å. Au has 5 Ti (4 at 2.85 and 1 at 2.97 Å) and 5 Au (1 at 2.86 and 4 at 2.91 Å).", "Formation energy: −0.359 eV per atom, from ω-Ti (space group P6/mmm, ferrimagnetic in LAK, unlike the real metal; LAK puts this form 16 meV per atom lower than hcp Ti) and fcc Au (space group Fm-3m).", "Magnetism: antiferromagnetic, with no net moment. Spins are parallel out to 4.93 Å, and opposed in all of the Ti–Ti pairs at 5.05 Å and in none at 6.97 Å. The spins form alternating (001) layers, 4.4 Å apart. The moments within atomic spheres, whose radii are about 0.4 of each atom's shortest bond and so grow with it, are Ti ±0.78, Au ±0.03 μB.", "This is the lowest state found from six collinear starts. On the structure relaxed from parallel spins, rougher runs with fewer k-points give the states these energies in meV per Ti, by the share of Ti–Ti pairs that are opposed: this order (none at 3.48 Å and all at 5.03 Å), −23; parallel (0.5 μB on Ti), 0; half at 3.48 Å and half at 5.03 Å, +16.9; half at 3.48 Å and 1/4 at 5.03 Å, +21; all at 3.48 Å and half at 5.03 Å, +55. With each relaxed and with the full k-points, this state lies 23 meV per Ti below parallel spins. The list leaves out the state without moments, which lies at +76.", "Band gap (LAK): none, so it is a metal. The density of states at the Fermi level, averaged over about 0.1 eV, is 0.41 per eV per atom."]}, "run_times": {"this_calculation": ["VASP, LAK single point, 6 runs (light settings): from 61 s (3 atoms, 512 k-points) to 11 min (6 atoms, 256 k-points, spin-polarised) on 4 vCPUs (AMD EPYC), summing to 23 min.", "VASP, LAK single point, 3 runs (spin-polarised): from 2.6 min (6 atoms, 288 k-points, light settings) to 15 min (12 atoms, 128 k-points, light settings) on 16 vCPUs, summing to 26 min.", "The learned potential PET-OMat, finite-difference Hessian to precondition DFT's relaxation, 4 runs: from 9 s to 12 s (both of those: 3 atoms) on 4 vCPUs (AMD EPYC), summing to 40 s.", "VASP, LAK relaxation (3 atoms, 400 k-points, spin-polarised, 4 steps): 7.4 min on 4 vCPUs (AMD EPYC).", "VASP, LAK relaxation, 3 runs (spin-polarised, 3 steps): from 4.2 min (3 atoms, 2,025 k-points) to 18 min (6 atoms, 1,024 k-points) on 16 vCPUs, summing to 26 min.", "VASP, LAK single point with band energies (6 atoms, 1,024 k-points, bands at 121 k-points, spin-polarised): 8.3 min on 16 vCPUs (Intel Xeon).", "Together these used 18 vCPU-hours."]}}